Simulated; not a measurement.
{"formula": "Sr3Au4", "space_group": "R-3", "property": "optical response and colour of a metal", "method": {"name": "r²SCAN", "program": "dft", "known_error": "In our tests on 21 metals, its reflectance near 633 nm missed the measured one by 4 percentage points in the median, but by 19 to 28 in copper, TiN and AuAl₂, and in an earlier test by 38 in VN."}, "notes": ["The spectrum is that of independent particles, without local fields or spin–orbit coupling. The free electrons' damping isn't calculated, but taken as 0.1 eV. The transitions between bands are smeared by 0.1 eV, and their lifetimes, which would smooth peaks and dips, are left out.", "A reflectance is a flat surface's at normal incidence, and the colour is that of its mirror reflection in daylight. They and ε are means over polarisations. The film is free-standing and has that mean ε, and the sunlight is AM1.5G. The sphere is far smaller than the wavelength, and a value for a range is a mean over photon energy.", "r²SCAN puts the filled d bands of Au too high, so any transitions from them begin too low, in a true metal by some tenths of an eV.", "The lowest plasmon is taken as the first energy at which ε₁ rises through zero with an ε₂ under 2, or under 5 if that zero is sharp."], "caution": "The crystal's structure or ground state is in some doubt; see the notes after the results.", "values": {"unscreened_plasma_energy_of_free_electrons_eV": 3.26, "least_unscreened_plasma_energy_over_polarisations_eV": 3.07, "polarisation_of_plasmon_and_onset": "along c", "lowest_plasmon_eV": null, "interband_onset_eV": null, "reflectance_percent": {"450 nm": 46, "550 nm": 45, "633 nm": 46, "650 nm": 46}, "permittivity_at_633_nm": {"ε1": -0.32, "ε2": 12}, "interband_ε2": {"0.5 eV": 49, "0.75 eV": 32, "1 eV": 20, "1.25 eV": 17, "1.5 eV": 13, "2 eV": 12, "3 eV": 7.8, "5 eV": 4.7}, "plasmonic_quality_−ε1/ε2_at_633_nm": 0.03, "colour_CIELAB": {"L*": 73, "a*": 2, "b*": 0, "C*": 2}, "sunlight_absorbed_by_an_opaque_piece_percent": 47, "daylight_through_a_10_nm_film_percent": 38, "width_of_hyperbolic_range_eV": 0.0, "absorption_of_a_small_sphere_in_water_um2_per_um3": {"400 to 700 nm": 25, "700 to 1350 nm": 9.4}, "mean_interband_ε2_from_800_to_2500_nm": 24}, "structure": {"cell": {"a": 14.413, "c": 6.269}, "sites": [["Sr", "18f", 0.045, 0.2075, 0.2396], ["Au", "3a", 0, 0, 0], ["Au", "3b", 0, 0, 0.5], ["Au", "18f", 0.052, 0.4428, 0.391]], "relaxed_in": "r²SCAN", "starting_structure": "a guess, made by putting other elements into another crystal's structure, and relaxing or resizing it with learned potentials"}, "ground_state": {"method": "r²SCAN", "program": "dft", "energy_above_hull_meV_per_atom": 21, "magnetic_order": "none"}, "notes_on_the_results": {"notes": ["The free electrons' plasma energy is 3.26 eV (3.1 across c and 3.6 along c). The plasmon is given for light polarised along c, where the crystal conducts best. That polarisation's ε₁ first rises through zero at 7.05 eV, but with an ε₂ of 2.3 that is too damped to count as a plasmon. With such a loss a zero counts only if its width is under a fifth of its energy, and this one's width is 4.37 eV. That polarisation has no plasmon up to 23 eV.", "For light polarised along c, the ε₂ of the transitions between bands is already over 1 at 0.3 eV, the lowest energy that is looked at, so no onset is given.", "At 633 nm, by axis, ε is 0.26 + 13i across c and −1.5 + 10i along c.", "The absorption of a small sphere of it in water has no strong, clear peak between 0.5 and 5 eV, but rises to 77 μm² per μm³ by 5 eV. The sphere's plasmon needs ε₁ near −3.5 and a small ε₂.", "From 3.84 eV to 5.02 eV, ε₁ is negative for one polarisation and positive for another, and that is the widest of several such stretches. But to count as hyperbolic it has to be larger in size than ε₂ in both, and no such range is 0.05 eV wide. Within that stretch it comes nearest at 4.63 eV, where ε is 0.79 + 5.1i across c and −0.71 + 4.7i along c.", "The remaining notes are on the crystal's structure and ground state.", "The crystal lies 21 meV per atom above another structure of this formula, one built by analogy with a form of Sr₃Si₄, in space group Immm."]}, "run_times": {"this_property": ["r²SCAN single point with independent-particle optics (14 atoms, 175 k-points, 240 bands, k·p interpolation between the k-points): 2.9 min on 16 vCPUs (Intel Xeon)."]}}